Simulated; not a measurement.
{"formula": "Ca3Pd2Al3", "space_group": "Pnma", "property": "electric field gradients and quadrupole couplings", "method": {"name": "r²SCAN", "program": "our DFT code", "known_error": "In our tests on 74 crystals, 83 quadrupole couplings of various elements lay typically 10% from the measured ones, and within 25% four times in five, though small ones can be far off."}, "notes": ["The gradients are for atoms at rest. Vzz is the tensor's principal value of largest size. A coupling is the size of eQVzz/h, for the isotope's tabulated quadrupole moment Q (Stone, IAEA, INDC(NDS)-0833, 2021). A site's number counts its element's sites in the structure's order.", "The gradient at Pd is what is left of large parts that cancel. In our repeats of gradients over 0.3 × 10²¹ V/m² that passed our other checks, our DFT code's and VASP's sizes differed by over a quarter at 3 of 36 sites of Pd and 12 of 55 of Pt."], "caution": "Some of these results are doubtful; see the notes after them.", "structure": {"cell": {"a": 8.014, "b": 15.323, "c": 5.904}, "sites": [["Ca", "4c", 0.1868, 0.25, 0.1156], ["Ca", "8d", 0.0369, 0.1096, 0.6124], ["Pd", "8d", 0.1203, 0.6017, 0.8818], ["Al", "4c", 0.3405, 0.25, 0.5944], ["Al", "8d", 0.1701, 0.0367, 0.1074]], "relaxed_in": "r²SCAN", "starting_structure": "a calculated one from the Alexandria database"}, "values": {"sites": {"Ca1": {"Vzz_1e21_V_per_m2": 2.72, "asymmetry": 0.02, "isotope": "43Ca", "quadrupole_coupling_size_MHz": 2.69, "highest_NQR_line_MHz": 0.576}, "Ca2": {"Vzz_1e21_V_per_m2": -2.17, "asymmetry": 0.57, "isotope": "43Ca", "quadrupole_coupling_size_MHz": 2.14, "highest_NQR_line_MHz": 0.443}, "Pd": {"Vzz_1e21_V_per_m2": -4.77, "asymmetry": 0.3, "isotope": "105Pd", "quadrupole_coupling_size_MHz": 76.1, "highest_NQR_line_MHz": 22.4}, "Al1": {"Vzz_1e21_V_per_m2": 2.16, "asymmetry": 0.59, "Vzz_axis": "at 81° to its shortest bond (to Pd)", "isotope": "27Al", "quadrupole_coupling_size_MHz": 7.66, "highest_NQR_line_MHz": 2.17}, "Al2": {"Vzz_1e21_V_per_m2": 2.59, "asymmetry": 0.44, "Vzz_axis": "at 85° to its shortest bond (to Pd)", "isotope": "27Al", "quadrupole_coupling_size_MHz": 9.2, "highest_NQR_line_MHz": 2.66}}}, "ground_state": {"method": "r²SCAN", "program": "our DFT code", "energy_above_hull_meV_per_atom": 52, "magnetic_order": "none"}, "notes_on_the_results": {"notes": ["By Löwdin's projections, Al1's p orbital along the axis of Vzz holds 0.80 electrons, and the two across it 0.90 each on average; Al2's p orbital along the axis of Vzz holds 0.72 electrons, and the two across it 0.80 each on average. These counts move charge from anions to cations, so they compare only between sites with like neighbours, and to about 0.03 electron. In our tests an imbalance of under 0.2 electron followed the gradient poorly.", "At Ca1, Ca2 and Pd, a coarser mesh of k-points may change the gradient by up to a quarter, or by 0.04 × 10²¹ V/m² where it is small."]}, "run_times": {"this_property": ["Our DFT code, r²SCAN single point with electric field gradients, 2 runs (32 atoms): 32 s (105 k-points) and 55 s (140 k-points) on 16 vCPUs (Intel Xeon).", "Our DFT code, r²SCAN single point (32 atoms, 120 k-points): 44 s on 16 vCPUs (Intel Xeon).", "Together these used 35 vCPU-minutes."]}}